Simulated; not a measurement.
{"formula": "SrF2", "space_group": "Fm-3m", "property": "the electronic and static permittivities, Born charges and optical vibrations at Γ", "method": {"name": "a repeat of the dielectric response, starting from the crystal as relaxed in r²SCAN", "program": "VASP 6.6.1", "run_in": "r²SCAN", "the_first_calculation_was_run_in": "r²SCAN", "as_run": ["VASP calculated the response to a field from finite fields, and the vibrations at Γ from displacements in r²SCAN, for the crystal as our DFT code relaxed it."], "by_quantity": ["birefringence: r²SCAN, of the electrons alone, at long wavelengths; in size", "refractive index: r²SCAN, of the electrons alone, at long wavelengths"], "the_first_calculation_in_general": "Perturbation theory gives the electronic permittivity and, except in most magnets, the Born charges. Where it can't take the ground state's functional, another stands in. Harmonic vibrations give the ions' part. Against measurements, r²SCAN's electronic permittivity was typically 5% off (HSE06's 2%), at worst 31% high or 66% low, and the top frequency 3%. Across 120 crystals, r²SCAN's static permittivity was typically 4% off below 20, and 21% above. Our DFT code gives the electrons' response and force constants. A repeat uses VASP. Our own scripts take slopes where runs give only forces or Berry phases, impose symmetry and sum rules, find the modes, and apply Gonze and Lee's formulas.", "caveats": ["VASP's response to a field is on a fixed k-mesh, and unlike our DFT code's has no test of its own error."]}, "notes": ["VASP calculated the response to a field from finite fields, and the vibrations at Γ from displacements in r²SCAN, for the crystal as our DFT code relaxed it.", "VASP's response to a field is on a fixed k-mesh, and unlike our DFT code's has no test of its own error. We set its finite fields up to 2.5 times as strong as those from which VASP warns of tunnelling."], "values": {"electronic_permittivity": 2.16, "static_permittivity": 6.7, "refractive_index": 1.47, "birefringence": 0, "lowest_optical_vibration_at_Γ_in_cm⁻¹": 220, "highest_vibration_at_Γ_without_the_longitudinal_shift_in_cm⁻¹": 288, "highest_vibration_at_Γ_with_the_longitudinal_shift_in_cm⁻¹": 386}, "structure": {"cell": {"a": 5.791}, "sites": [["Sr", "4a", 0, 0, 0], ["F", "8c", 0.25, 0.25, 0.25]], "relaxed_in": "r²SCAN", "starting_structure": "a measured one from the Crystallography Open Database"}, "notes_on_the_results": {"notes": ["Electronic permittivity ε∞, with the ions held: 2.16. Well below the gap and above the vibrations, the mean gives a refractive index of 1.470.", "Born charges in e, as means over directions: Sr +2.39, F −1.19.", "Static permittivity, with the ions free and the cell held: 6.67. The ions' part comes from the vibration at 220 cm⁻¹, whose kinetic energy is 70% F and 30% Sr.", "Optical vibrations at Γ, without the longitudinal shift, in cm⁻¹: 220* (×3), 288 (×3). Those marked * are infrared-active. The lowest one's kinetic energy is 70% F and 30% Sr, and the highest one's 100% F. With the field that a long polar wave brings, the highest frequency in any direction is 386 cm⁻¹, and that vibration's kinetic energy is 70% F and 30% Sr."]}, "run_times": {"this_calculation": ["VASP, r²SCAN finite-field permittivity and Born charges with their ground state (3 atoms, 5×5×5 k-mesh): 8.1 min on 16 vCPUs (AMD EPYC).", "VASP, r²SCAN forces in one displaced cell for Γ phonons, 2 runs (3 atoms, 6×6×6 k-mesh): 25 to 28 s each on 16 vCPUs.", "Together these used 2.4 vCPU-hours."]}}